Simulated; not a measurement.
{"formula": "Cs2SiPo3", "space_group": "C2/m", "property": "electric field gradients and quadrupole couplings", "method": {"name": "r²SCAN+rVV10", "program": "dft", "known_error": "In our tests on 74 crystals, 83 quadrupole couplings of various elements lay typically 10% from the measured ones, and within 25% four times in five, though small ones can be far off."}, "notes": ["The gradients are for atoms at rest. Vzz is the tensor's principal value of largest size. A coupling is the size of eQVzz/h, for the isotope's tabulated quadrupole moment Q (Stone, IAEA, INDC(NDS)-0833, 2021). A site's number counts its element's sites in the structure's order.", "Spin–orbit coupling is left out, which can move the gradients at and beside Po. In our tests it moved some heavy elements' by next to nothing, and Bi's in Bi₂Se₃ by over half.", "We haven't compared a gradient at Po1, Po2 and Po3 with measurement, so the known error doesn't cover it.", "The remaining notes are on the crystal's structure and ground state.", "Nearly all the compounds of Po from which the hull is built are copies of like elements' compounds, so a missing competing phase is likelier than usual.", "The ground state's two gaps alone don't show whether spin–orbit coupling has inverted the bands.", "Without spin–orbit coupling, the gap in r²SCAN+rVV10 of a compound of Pb, Bi or Po can be far wider than the real one, as it is in PbTe and Bi₂Te₃.", "With spin–orbit coupling a gap in r²SCAN+rVV10 is usually too narrow, unless the bands are inverted, so it needn't be nearer the real one than the gap without."], "values": {"sites": {"Cs1": {"Vzz_1e21_V_per_m2": 6.46, "asymmetry": 0.32, "Vzz_axis": "at 53° to its shortest bond (to Po)", "isotope": "133Cs", "quadrupole_coupling_size_MHz": 0.536, "highest_NQR_line_MHz": 0.114}, "Cs2": {"Vzz_1e21_V_per_m2": 6.92, "asymmetry": 0.42, "Vzz_axis": "at 59° to its shortest bond (to Po)", "isotope": "133Cs", "quadrupole_coupling_size_MHz": 0.574, "highest_NQR_line_MHz": 0.121}, "Si": {"Vzz_1e21_V_per_m2": -2.46, "asymmetry": 0.67}, "Po1": {"Vzz_1e21_V_per_m2": -112, "asymmetry": 0.52}, "Po2": {"Vzz_1e21_V_per_m2": 124, "asymmetry": 0.18}, "Po3": {"Vzz_1e21_V_per_m2": 136, "asymmetry": 0.11}}}, "structure": {"cell": {"a": 14.619, "b": 7.872, "c": 10.9, "beta": 119.77}, "sites": [["Cs", "4i", 0.0988, 0, 0.368], ["Cs", "4i", 0.296, 0, 0.159], ["Si", "4i", 0.3871, 0, 0.8125], ["Po", "4g", 0, 0.2527, 0], ["Po", "4i", 0.1963, 0, 0.7631], ["Po", "4i", 0.4084, 0, 0.5918]], "relaxed_in": "r²SCAN+rVV10", "starting_structure": "a guess, made by putting other elements into another crystal's structure, with its cell estimated from like compounds, by learned potentials and a fit to DFT's volumes"}, "ground_state": {"method": "r²SCAN+rVV10", "program": "dft", "energy_above_hull_meV_per_atom": 54, "magnetic_order": "none"}, "run_times": {"this_property": ["r²SCAN+rVV10 single point with electric field gradients (12 atoms, 72 k-points): 18 s on 16 vCPUs (Intel Xeon)."]}}